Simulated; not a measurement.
{"formula": "CsAs4F13", "space_group": "I-4", "property": "infrared spectrum", "method": {"name": "r²SCAN, from the harmonic vibrations at Γ and the Born charges", "program": "dft", "known_error": "In our tests of r²SCAN on 200 measured infrared and Raman lines of 41 crystals, half of the frequencies were within 1.6% and nine in ten within 7%, soft ones worst, but no intensity was compared with a measurement."}, "notes": ["By symmetry, the optical modes are 12A, seen in Raman spectra alone; and 13B + 13E, seen in both Raman and infrared spectra.", "Only a few kinds of bond are examined in naming a mode's motion, so it may also stretch others.", "The lines are at their harmonic, transverse frequencies. Stability away from Γ wasn't calculated. Intensities are areas, averaged over directions and for a mole of the formula as it's written. A relative one has the largest as 100, and is null where symmetry forbids the line. Brackets give the direction of the field that is absorbed. Only the main shares of the kinetic energy are given.", "The remaining notes are on the crystal's structure and ground state.", "The gap of a halide in r²SCAN is typically 25 to 35% too narrow, by our tests."], "structure": {"cell": {"a": 9.503, "c": 6.759}, "sites": [["Cs", "2a", 0, 0, 0], ["As", "8g", 0.0137, 0.3055, 0.4844], ["F", "2c", 0, 0.5, 0.25], ["F", "8g", 0.0764, 0.1658, 0.6367], ["F", "8g", 0.0835, 0.6463, 0.9237], ["F", "8g", 0.1141, 0.2409, 0.2885]], "relaxed_in": "r²SCAN", "starting_structure": "a measured one from the Crystallography Open Database"}, "values": {"infrared_active_lines": 26, "strongest_line_cm-1": 546, "its_intensity_km_per_mol": 1153, "total_intensity_km_per_mol": 4224, "highest_polar_longitudinal_frequency_cm-1": 688, "lines": [{"frequency_cm-1": 42, "symmetry": "E (⊥ c)", "relative_intensity": 7, "raman_active": true, "kinetic_energy": "Cs 48%, F 27%, As 25%"}, {"frequency_cm-1": 52, "symmetry": "B (∥ c)", "relative_intensity": 9, "raman_active": true, "kinetic_energy": "F 68%, As 24%"}, {"frequency_cm-1": 54, "symmetry": "A", "relative_intensity": null, "raman_active": true, "kinetic_energy": "As 58%, F 42%", "motion": "shifts AsF₃ groups"}, {"frequency_cm-1": 55, "symmetry": "E (⊥ c)", "relative_intensity": 0, "raman_active": true, "kinetic_energy": "F 49%, As 34%, Cs 18%", "motion": "shifts AsF₃ groups"}, {"frequency_cm-1": 61, "symmetry": "B (∥ c)", "relative_intensity": 4, "raman_active": true, "kinetic_energy": "F 93%", "motion": "turns AsF₃ groups"}, {"frequency_cm-1": 71, "symmetry": "B (∥ c)", "relative_intensity": 0, "raman_active": true, "kinetic_energy": "F 69%, As 29%", "motion": "turns AsF₃ groups"}, {"frequency_cm-1": 74, "symmetry": "E (⊥ c)", "relative_intensity": 2, "raman_active": true, "kinetic_energy": "F 68%, As 26%"}, {"frequency_cm-1": 77, "symmetry": "A", "relative_intensity": null, "raman_active": true, "kinetic_energy": "F 80%, As 20%", "motion": "shifts AsF₃ groups"}, {"frequency_cm-1": 85, "symmetry": "E (⊥ c)", "relative_intensity": 0, "raman_active": true, "kinetic_energy": "F 62%, As 30%", "motion": "turns AsF₃ groups"}, {"frequency_cm-1": 87, "symmetry": "B (∥ c)", "relative_intensity": 0, "raman_active": true, "kinetic_energy": "As 42%, F 37%, Cs 21%", "motion": "shifts AsF₃ groups"}, {"frequency_cm-1": 92, "symmetry": "B (∥ c)", "relative_intensity": 0, "raman_active": true, "kinetic_energy": "Cs 43%, As 40%, F 18%"}, {"frequency_cm-1": 98, "symmetry": "A", "relative_intensity": null, "raman_active": true, "kinetic_energy": "F 62%, As 38%", "motion": "turns AsF₃ groups"}, {"frequency_cm-1": 110, "symmetry": "A", "relative_intensity": null, "raman_active": true, "kinetic_energy": "F 58%, As 42%", "motion": "shifts AsF₃ groups"}, {"frequency_cm-1": 119, "symmetry": "E (⊥ c)", "relative_intensity": 2, "raman_active": true, "kinetic_energy": "F 75%, As 25%", "motion": "turns AsF₃ groups"}, {"frequency_cm-1": 127, "symmetry": "B (∥ c)", "relative_intensity": 1, "raman_active": true, "kinetic_energy": "F 90%", "motion": "turns AsF₃ groups"}, {"frequency_cm-1": 129, "symmetry": "E (⊥ c)", "relative_intensity": 3, "raman_active": true, "kinetic_energy": "F 84%, As 16%", "motion": "turns AsF₃ groups"}, {"frequency_cm-1": 131, "symmetry": "A", "relative_intensity": null, "raman_active": true, "kinetic_energy": "F 86%", "motion": "turns AsF₃ groups"}, {"frequency_cm-1": 156, "symmetry": "A", "relative_intensity": null, "raman_active": true, "kinetic_energy": "F 78%, As 22%", "motion": "turns AsF₃ groups"}, {"frequency_cm-1": 190, "symmetry": "B (∥ c)", "relative_intensity": 24, "raman_active": true, "kinetic_energy": "F 83%, As 17%"}, {"frequency_cm-1": 193, "symmetry": "E (⊥ c)", "relative_intensity": 24, "raman_active": true, "kinetic_energy": "F 93%"}, {"frequency_cm-1": 271, "symmetry": "A", "relative_intensity": null, "raman_active": true, "kinetic_energy": "F 85%", "motion": "bends AsF₃ groups"}, {"frequency_cm-1": 274, "symmetry": "B (∥ c)", "relative_intensity": 0, "raman_active": true, "kinetic_energy": "F 89%", "motion": "bends AsF₃ groups"}, {"frequency_cm-1": 275, "symmetry": "E (⊥ c)", "relative_intensity": 9, "raman_active": true, "kinetic_energy": "F 92%", "motion": "bends AsF₃ groups"}, {"frequency_cm-1": 281, "symmetry": "B (∥ c)", "relative_intensity": 0, "raman_active": true, "kinetic_energy": "F 94%", "motion": "bends AsF₃ groups"}, {"frequency_cm-1": 290, "symmetry": "E (⊥ c)", "relative_intensity": 9, "raman_active": true, "kinetic_energy": "F 91%", "motion": "bends AsF₃ groups"}, {"frequency_cm-1": 290, "symmetry": "A", "relative_intensity": null, "raman_active": true, "kinetic_energy": "F 94%", "motion": "bends AsF₃ groups"}, {"frequency_cm-1": 332, "symmetry": "A", "relative_intensity": null, "raman_active": true, "kinetic_energy": "F 79%, As 21%", "motion": "bends AsF₃ groups"}, {"frequency_cm-1": 336, "symmetry": "E (⊥ c)", "relative_intensity": 14, "raman_active": true, "kinetic_energy": "F 82%, As 18%", "motion": "bends AsF₃ groups"}, {"frequency_cm-1": 346, "symmetry": "B (∥ c)", "relative_intensity": 0, "raman_active": true, "kinetic_energy": "F 83%, As 17%", "motion": "bends AsF₃ groups"}, {"frequency_cm-1": 546, "symmetry": "E (⊥ c)", "relative_intensity": 100, "raman_active": true, "kinetic_energy": "F 83%, As 17%", "motion": "stretches As–F antisymmetrically"}, {"frequency_cm-1": 552, "symmetry": "B (∥ c)", "relative_intensity": 30, "raman_active": true, "kinetic_energy": "F 83%, As 17%", "motion": "stretches As–F antisymmetrically"}, {"frequency_cm-1": 569, "symmetry": "A", "relative_intensity": null, "raman_active": true, "kinetic_energy": "F 77%, As 23%", "motion": "stretches As–F antisymmetrically"}, {"frequency_cm-1": 599, "symmetry": "B (∥ c)", "relative_intensity": 57, "raman_active": true, "kinetic_energy": "F 78%, As 22%", "motion": "stretches As–F antisymmetrically"}, {"frequency_cm-1": 611, "symmetry": "A", "relative_intensity": null, "raman_active": true, "kinetic_energy": "F 77%, As 23%", "motion": "stretches As–F antisymmetrically"}, {"frequency_cm-1": 612, "symmetry": "E (⊥ c)", "relative_intensity": 29, "raman_active": true, "kinetic_energy": "F 78%, As 22%", "motion": "stretches As–F antisymmetrically"}, {"frequency_cm-1": 656, "symmetry": "A", "relative_intensity": null, "raman_active": true, "kinetic_energy": "F 80%, As 20%", "motion": "stretches As–F"}, {"frequency_cm-1": 666, "symmetry": "E (⊥ c)", "relative_intensity": 38, "raman_active": true, "kinetic_energy": "F 80%, As 20%", "motion": "stretches As–F symmetrically"}, {"frequency_cm-1": 681, "symmetry": "B (∥ c)", "relative_intensity": 2, "raman_active": true, "kinetic_energy": "F 79%, As 21%", "motion": "stretches As–F symmetrically"}]}, "ground_state": {"method": "r²SCAN", "program": "dft", "energy_above_hull_meV_per_atom": 0, "magnetic_order": "none"}, "notes_on_the_results": {"notes": ["The Born charges, as means over directions and each element's atoms, are 1.42 for Cs, 2.91 for As and −1.00 for F. A line's dipole needn't follow from the mean Born charges, since their principal values run from 2.29 to 3.77 for As and from −2.14 to −0.43 for F."]}, "run_times": {"this_property": ["r²SCAN DFPT Γ-point phonons, permittivity and Born charges with their ground state (18 atoms, 32 k-points, further k-points of its own for the field's response): 37 s on 16 vCPUs (AMD EPYC)."]}}